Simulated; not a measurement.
{"formula": "Ca2Zr3O8", "space_group": "C2/m", "property": "Seebeck coefficient against doping and temperature", "of": {"carriers": "electrons"}, "method": {"name": "Boltzmann equation at a constant relaxation time, on HSE06's bands with spin–orbit coupling, as our own script fitted them to its levels and r²SCAN's", "program": "The DFT code and BoltzTraP2 26.3.1"}, "notes": ["BoltzTraP2 interpolated the bands from 339 k-points that symmetry leaves distinct, and misses further points near the edges by about 2 meV.", "Each mass is that of one parabolic band with as many electrons and the same conductivity or Seebeck coefficient.", "The values without an axis are for grains of all orientations side by side. In so low a symmetry the axes are the conductivity's principal ones, which are found anew at each doping and temperature.", "While one sign of carrier conducts, the coefficient depends on how the relaxation time changes with energy, and not on its length. The second set of values has scattering in proportion to the density of states, which in doped crystals missed measurements by more, nearly always falling short, and sometimes had the wrong sign.", "The highest power factor is sought among the dopings of 10¹⁷ to 10²¹ per cm³ that give the coefficient the carriers' own sign, and leave the Fermi level within 0.5 eV of the gap.", "Doping only moves the Fermi level in the static crystal's bands, which is crude at 10²¹ per cm³. Phonon drag and polarons are left out, and whether the crystal can be so doped or so heated isn't calculated.", "The remaining notes are on the crystal's structure and ground state.", "The gap in r²SCAN is typically 20 to 30% too narrow, by our tests."], "caution": "Some of these results are doubtful; see the notes after them.", "values": {"net_doping_per_cm3": [1e+18, 1e+19, 1e+20, 1e+21], "seebeck_coefficient_microvolt_per_K": {"300 K": [-521, -325, -147, -45], "600 K": [-621, -424, -234, -88], "900 K": [-682, -484, -291, -126]}, "seebeck_coefficient_with_scattering_by_density_of_states_microvolt_per_K": {"300 K": [-465, -270, -101, -25], "600 K": [-557, -360, -172, -39], "900 K": [-612, -414, -222, -62]}, "seebeck_coefficient_by_axis_microvolt_per_K": {"best conducting": {"300 K": [-523, -327, -150, -46], "600 K": [-624, -426, -236, -83], "900 K": [-680, -482, -288, -116]}, "second": {"300 K": [-523, -327, -149, -49], "600 K": [-626, -429, -240, -100], "900 K": [-694, -496, -303, -143]}, "third": {"300 K": [-509, -313, -132, -13], "600 K": [-590, -393, -200, -55], "900 K": [-643, -445, -251, -96]}}, "conductivity_over_relaxation_time_1e18_per_ohm_m_s": {"300 K": [0.026, 0.25, 2.5, 21], "600 K": [0.024, 0.24, 2.3, 20], "900 K": [0.022, 0.22, 2.1, 19]}, "conductivity_over_relaxation_time_by_axis_1e18_per_ohm_m_s": {"best conducting": {"300 K": [0.04, 0.4, 3.9, 35], "600 K": [0.038, 0.38, 3.7, 33], "900 K": [0.035, 0.35, 3.4, 30]}, "second": {"300 K": [0.027, 0.27, 2.7, 24], "600 K": [0.026, 0.26, 2.6, 24], "900 K": [0.025, 0.25, 2.5, 23]}, "third": {"300 K": [0.0097, 0.096, 0.88, 3.9], "600 K": [0.0077, 0.076, 0.71, 3.8], "900 K": [0.006, 0.059, 0.56, 3.6]}}, "fermi_level_above_the_conduction_band_bottom_eV": {"300 K": [-0.09, -0.03, 0.05, 0.24], "600 K": [-0.24, -0.12, 0.01, 0.23], "900 K": [-0.42, -0.24, -0.05, 0.21]}, "conductivity_mass_in_electron_masses": {"300 K": [1.1, 1.1, 1.1, 1.3], "600 K": [1.2, 1.2, 1.2, 1.4], "900 K": [1.3, 1.3, 1.3, 1.5]}, "seebeck_mass_in_electron_masses": {"300 K": [1.2, 1.2, 1.3, 1.5], "600 K": [1.3, 1.3, 1.4, 1.5], "900 K": [1.4, 1.4, 1.5, 1.6]}, "highest_power_factor_over_relaxation_time_1e10_W_per_m_K2_s": {"300 K": 5.5, "600 K": 17, "900 K": 30}, "doping_at_that_power_factor_per_cm3": {"300 K": 2e+20, "600 K": 5e+20, "900 K": 9e+20}, "seebeck_coefficient_at_that_power_factor_microvolt_per_K": {"300 K": -119, "600 K": -126, "900 K": -133}, "gap_of_these_bands_eV": 5.4}, "structure": {"cell": {"a": 11.301, "b": 6.514, "c": 5.422, "beta": 111.2}, "sites": [["Ca", "4i", 0.2799, 0, 0.849], ["Zr", "2a", 0, 0, 0], ["Zr", "4h", 0, 0.2639, 0.5], ["O", "4i", 0.1017, 0, 0.4138], ["O", "4i", 0.3968, 0, 0.5687], ["O", "8j", 0.1109, 0.2185, 0.8974]], "relaxed_in": "r²SCAN", "starting_structure": "a calculated one from the Open Quantum Materials Database"}, "ground_state": {"method": "r²SCAN", "program": "dft", "energy_above_hull_meV_per_atom": 59, "magnetic_order": "none"}, "notes_on_the_results": {"notes": ["The bands are r²SCAN's, corrected by a fit to HSE06's own levels at 40 k-points. Near the edges the fit misses a point that is left out of it by about 3 meV, on average.", "The bands have a gap of 5.40 eV, against a gap of 4.33 eV in r²SCAN with spin–orbit coupling.", "Within 0.3 eV of their bottom, the conduction bands have minima at the zone-boundary point k = (0, 0, 0.5) (one valley). Here k is in the reciprocal axes of the conventional cell. Valleys with a barrier of under 15 meV between them count as one.", "The remaining notes are on the crystal's structure and ground state.", "Learned potentials relaxed some other structures of this formula and put them higher, and DFT didn't calculate them, so one may still be lower."], "on_the_method": {"known_error": "In our only tests with gaps over 1 eV in r²SCAN, on three oxides and TiCoSb, whose gaps reach 2.2 eV, it fell short of all 14 measured coefficients, typically by a third."}}, "run_times": {"this_property": ["r²SCAN+SOC single point with band energies, 7 runs (13 atoms, 60 k-points): from 8 s (bands at 3 k-points) to 38 s (bands at 101 k-points) on 16 vCPUs (AMD EPYC), summing to 2.5 min.", "Gaussian-process model of a hybrid's correction to the bands, 3 runs: 2 s each on 4 vCPUs (AMD EPYC), summing to 6 s.", "HSE06+SOC single point with band energies, 2 runs (13 atoms, 24 k-points, light settings): 87 s (bands at 13 k-points) and 1.9 min (bands at 18 k-points) on 16 vCPUs (AMD EPYC).", "BoltzTraP2, band interpolation and Boltzmann transport (13 atoms, 14 bands, 339 irreducible k-points): 7 s on 4 vCPUs (AMD EPYC).", "BoltzTraP2, band interpolation and search for valleys (13 atoms, 14 bands, 339 irreducible k-points): 3 s on 4 vCPUs (AMD EPYC).", "Together these used 95 vCPU-minutes."]}}